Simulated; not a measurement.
{"formula": "BaPd2SnP", "space_group": "P4/nmm", "property": "Bader charges", "method": {"name": "r²SCAN, with Bader's analysis of the density", "program": "our DFT code", "known_error": "In our tests on over 100 crystals, our DFT code's and VASP's mean charges of an element differed by 0.01 e in the median, and by about 0.3 e at most, in perchlorates, where our DFT code's match a calculation with all the electrons."}, "notes": ["Sites are numbered by element in the order of the structure's list, and are given only where an element's atoms differ by 0.05 e or more.", "A Bader charge is not an oxidation state: in a salt it's usually smaller, and in an alloy it also counts how the atoms share the space.", "Our own script averages the atoms' charges, and gives any maximum of the density on a bond between two like atoms of a non-metal or metalloid to those atoms.", "Electrons between the atoms, as in an electride, count as an atom's unless the density has a maximum there.", "The values leave out spin–orbit coupling."], "values": {"mean_charges_e": {"Ba": 1.27, "Pd": -0.45, "Sn": 0.16, "P": -0.53}, "charges_of_unlike_sites_e": {"Pd1": -0.18, "Pd2": -0.72}, "mean_basin_volumes_Å3": {"Ba": 24.1, "Pd": 20.4, "Sn": 23.2, "P": 19.5}}, "structure": {"origin_choice": 2, "cell": {"a": 4.49, "c": 10.657}, "sites": [["Ba", "2c", 0.25, 0.25, 0.2295], ["Pd", "2a", 0.75, 0.25, 0], ["Pd", "2c", 0.25, 0.25, 0.6542], ["Sn", "2b", 0.75, 0.25, 0.5], ["P", "2c", 0.25, 0.25, 0.887]], "relaxed_in": "r²SCAN", "starting_structure": "a calculated one from the Open Quantum Materials Database"}, "ground_state": {"method": "r²SCAN", "program": "our DFT code", "energy_above_hull_meV_per_atom": 80, "magnetic_order": "none"}, "run_times": {"this_property": ["Our DFT code, r²SCAN single point with Bader charges (10 atoms, 384 k-points): 35 s on 4 vCPUs (Intel Xeon)."]}}